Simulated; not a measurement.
{"formula": "MgRh6As4", "space_group": "P-6m2", "property": "electric field gradients and quadrupole couplings", "method": {"name": "r²SCAN", "program": "dft", "known_error": "In our tests on 74 crystals, 83 quadrupole couplings of various elements lay typically 10% from the measured ones, and within 25% four times in five, though small ones can be far off."}, "notes": ["The gradients are for atoms at rest. Vzz is the tensor's principal value of largest size. A coupling is the size of eQVzz/h, for the isotope's tabulated quadrupole moment Q (Stone, IAEA, INDC(NDS)-0833, 2021). A site's number counts its element's sites in the structure's order."], "caution": "Some of these results are doubtful; see the notes after them.", "values": {"sites": {"Mg": {"Vzz_1e21_V_per_m2": 0.04, "asymmetry": 0.0, "isotope": "25Mg", "quadrupole_coupling_size_MHz": 0.211, "highest_NQR_line_MHz": 0.063}, "Rh1": {"Vzz_1e21_V_per_m2": -1.19, "asymmetry": 0.17}, "Rh2": {"Vzz_1e21_V_per_m2": -4.07, "asymmetry": 0.61}, "As1": {"Vzz_1e21_V_per_m2": -2.21, "asymmetry": 0.0, "Vzz_axis": "along c", "isotope": "75As", "quadrupole_coupling_size_MHz": 16.6, "highest_NQR_line_MHz": 8.29}, "As2": {"Vzz_1e21_V_per_m2": -8.37, "asymmetry": 0.68, "Vzz_axis": "at right angles to c", "isotope": "75As", "quadrupole_coupling_size_MHz": 62.9, "highest_NQR_line_MHz": 33.8}}}, "structure": {"cell": {"a": 7.288, "c": 3.626}, "sites": [["Mg", "1a", 0, 0, 0], ["Rh", "3j", 0.5346, 0.4654, 0], ["Rh", "3k", 0.1937, 0.8063, 0.5], ["As", "1c", "1/3", "2/3", 0], ["As", "3k", 0.8134, 0.1866, 0.5]], "relaxed_in": "r²SCAN", "starting_structure": "a measured one from the Crystallography Open Database"}, "ground_state": {"method": "r²SCAN", "program": "dft", "energy_above_hull_meV_per_atom": 24, "magnetic_order": "none"}, "notes_on_the_results": {"notes": ["By Löwdin's projections, As1's p orbital along the axis of Vzz holds 1.17 electrons, and the two across it 1.15 each on average; As2's p orbital along the axis of Vzz holds 1.22 electrons, and the two across it 1.18 each on average. These counts move charge from anions to cations, so they compare only between sites with like neighbours, and to about 0.03 electron. In our tests an imbalance of under 0.2 electron followed the gradient poorly.", "At Mg, Rh1 and Rh2, a coarser mesh of k-points may change the gradient by up to a quarter, or by 0.04 × 10²¹ V/m² where it is small."]}, "run_times": {"this_property": ["r²SCAN single point with electric field gradients (11 atoms, 1,458 k-points): 16 s on 16 vCPUs (AMD EPYC).", "r²SCAN single point with electric field gradients (11 atoms, 686 k-points): 31 s on 4 vCPUs (AMD EPYC).", "r²SCAN single point (11 atoms, 686 k-points): 43 s on 4 vCPUs (AMD EPYC).", "Together these used 9.2 vCPU-minutes."]}}